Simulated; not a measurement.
{"series": "surface segregation, as the cover changes (dopant: S; crystal: Ge; face: (001)-2×1; in a cell of four dimers)", "what_changes": "the cover", "about": "These values are gathered from the members' own records, and the series may have further members that aren't given here. A pair of members is compared in the methods that have both. The methods disagree on it if two put it in opposite orders, each by more than any stated margin, and it's otherwise too close to tell if one is within that margin. Signs are counted likewise. A percentage is null where the mean size is within the margin. Agreement between methods doesn't show that they're right.", "quantities": [{"quantity": "the segregation energy from a deep layer to the lowest site in the outermost layer of the atoms that it replaces, with any cover left in place, in eV", "methods_and_checks": ["Plane-wave PAW DFT on slabs in the DFT code, with no zero-point terms. The structures were relaxed with r²SCAN+rVV10, and any other method is a single point on those. This sort of step missed our check against measurements. Against 6 measured segregation enthalpies on Si(001) and Ge(001), r²SCAN+rVV10 was off by 0.29 eV on average (53% of their mean size), and too low in 4. On the same structures the error was 0.30 eV (53%) in HSE06-D3(BJ), 0.26 eV (47%) in rev-vdW-DF2, 0.28 eV (51%) in RPBE. Of 9 differences over 0.3 eV between those cases, r²SCAN+rVV10 had the right sign in 8, and was off by 0.39 eV (72%) on average. The references are all one laboratory's, from growth that may not have reached equilibrium, and no compound was checked. RPBE has no dispersion term, so can put a state that dispersion binds, as it does a large adsorbed molecule, far too high. The methods' agreement is therefore also counted without it. "], "members": [{"member": "Cl", "note": "Other bonds changed too, so its value isn't this step's."}, {"member": "H", "note": "Its own record lists a doubt.", "r²SCAN+rVV10": -1.12, "HSE06-D3(BJ)": -1.38, "rev-vdW-DF2": -0.94, "RPBE": -1.0}, {"member": "none", "note": "Its own record lists a doubt. On a finer k-mesh, r²SCAN+rVV10 gives -3.03 eV. The program warned of one of its states in HSE06-D3(BJ).", "r²SCAN+rVV10": -2.95, "HSE06-D3(BJ)": -3.21, "rev-vdW-DF2": -2.45, "RPBE": -2.55}], "agreement": {"margin": 0.03, "all methods but RPBE": {"on_each_member's_sign": {"agree": 2, "disagree": 0}, "on_each_pair's_order": {"agree": 1, "disagree": 0}}, "all methods": {"on_each_member's_sign": {"agree": 2, "disagree": 0}, "on_each_pair's_order": {"agree": 1, "disagree": 0}}, "HSE06-D3(BJ) against r²SCAN+rVV10": {"on_each_member's_sign": {"agree": 2, "disagree": 0}, "on_each_pair's_order": {"agree": 1, "disagree": 0}, "mean_difference": -0.26, "mean_absolute_difference_as_percent_of_the_mean_size": 12.8, "mean_absolute_difference_in_changes_between_members_as_percent_of_their_mean_size": 0.0}, "rev-vdW-DF2 against r²SCAN+rVV10": {"on_each_member's_sign": {"agree": 2, "disagree": 0}, "on_each_pair's_order": {"agree": 1, "disagree": 0}, "mean_difference": 0.34, "mean_absolute_difference_as_percent_of_the_mean_size": 16.7, "mean_absolute_difference_in_changes_between_members_as_percent_of_their_mean_size": 17.5}, "RPBE against r²SCAN+rVV10": {"on_each_member's_sign": {"agree": 2, "disagree": 0}, "on_each_pair's_order": {"agree": 1, "disagree": 0}, "mean_difference": 0.26, "mean_absolute_difference_as_percent_of_the_mean_size": 12.8, "mean_absolute_difference_in_changes_between_members_as_percent_of_their_mean_size": 15.3}}}, {"quantity": "the segregation energy from a deep layer to the lowest site in the second outermost layer of the atoms that it replaces, with any cover left in place, in eV", "methods_and_checks": ["Plane-wave PAW DFT on slabs in the DFT code, with no zero-point terms. The structures were relaxed with r²SCAN+rVV10, and any other method is a single point on those. This sort of step missed our check against measurements. Against 6 measured segregation enthalpies on Si(001) and Ge(001), r²SCAN+rVV10 was off by 0.29 eV on average (53% of their mean size), and too low in 4. On the same structures the error was 0.30 eV (53%) in HSE06-D3(BJ), 0.26 eV (47%) in rev-vdW-DF2, 0.28 eV (51%) in RPBE. Of 9 differences over 0.3 eV between those cases, r²SCAN+rVV10 had the right sign in 8, and was off by 0.39 eV (72%) on average. The references are all one laboratory's, from growth that may not have reached equilibrium, and no compound was checked. RPBE has no dispersion term, so can put a state that dispersion binds, as it does a large adsorbed molecule, far too high. The methods' agreement is therefore also counted without it. "], "members": [{"member": "Cl", "note": "Its own record lists a doubt.", "r²SCAN+rVV10": -0.56, "HSE06-D3(BJ)": -0.73, "rev-vdW-DF2": -0.46, "RPBE": -0.5}, {"member": "H", "note": "Its own record lists a doubt.", "r²SCAN+rVV10": -0.45, "HSE06-D3(BJ)": -0.66, "rev-vdW-DF2": -0.34, "RPBE": -0.38}, {"member": "none", "note": "Its own record lists a doubt. On a finer k-mesh, r²SCAN+rVV10 gives -1.54 eV. The program warned of one of its states in HSE06-D3(BJ).", "r²SCAN+rVV10": -1.47, "HSE06-D3(BJ)": -1.67, "rev-vdW-DF2": -1.08, "RPBE": -1.14}], "agreement": {"margin": 0.03, "all methods but RPBE": {"on_each_member's_sign": {"agree": 3, "disagree": 0}, "on_each_pair's_order": {"agree": 3, "disagree": 0}}, "all methods": {"on_each_member's_sign": {"agree": 3, "disagree": 0}, "on_each_pair's_order": {"agree": 3, "disagree": 0}}, "HSE06-D3(BJ) against r²SCAN+rVV10": {"on_each_member's_sign": {"agree": 3, "disagree": 0}, "on_each_pair's_order": {"agree": 3, "disagree": 0}, "mean_difference": -0.193, "mean_absolute_difference_as_percent_of_the_mean_size": 23.4, "mean_absolute_difference_in_changes_between_members_as_percent_of_their_mean_size": 3.9}, "rev-vdW-DF2 against r²SCAN+rVV10": {"on_each_member's_sign": {"agree": 3, "disagree": 0}, "on_each_pair's_order": {"agree": 3, "disagree": 0}, "mean_difference": 0.2, "mean_absolute_difference_as_percent_of_the_mean_size": 24.2, "mean_absolute_difference_in_changes_between_members_as_percent_of_their_mean_size": 28.4}, "RPBE against r²SCAN+rVV10": {"on_each_member's_sign": {"agree": 3, "disagree": 0}, "on_each_pair's_order": {"agree": 3, "disagree": 0}, "mean_difference": 0.153, "mean_absolute_difference_as_percent_of_the_mean_size": 18.5, "mean_absolute_difference_in_changes_between_members_as_percent_of_their_mean_size": 26.5}}}, {"quantity": "the segregation energy from a deep layer to a bare top site, whose covering atom goes to the gas as half a molecule, in eV", "methods_and_checks": ["Plane-wave PAW DFT on slabs in the DFT code, with no zero-point terms. The structures were relaxed with r²SCAN+rVV10, and any other method is a single point on those. This sort of step missed our check against measurements. Against 6 measured segregation enthalpies on Si(001) and Ge(001), r²SCAN+rVV10 was off by 0.29 eV on average (53% of their mean size), and too low in 4. On the same structures the error was 0.30 eV (53%) in HSE06-D3(BJ), 0.26 eV (47%) in rev-vdW-DF2, 0.28 eV (51%) in RPBE. Of 9 differences over 0.3 eV between those cases, r²SCAN+rVV10 had the right sign in 8, and was off by 0.39 eV (72%) on average. The references are all one laboratory's, from growth that may not have reached equilibrium, and no compound was checked. RPBE has no dispersion term, so can put a state that dispersion binds, as it does a large adsorbed molecule, far too high. The methods' agreement is therefore also counted without it. "], "members": [{"member": "Cl", "note": "Its own record lists a doubt.", "r²SCAN+rVV10": 0.13, "HSE06-D3(BJ)": 0.05, "rev-vdW-DF2": 0.15, "RPBE": -0.19}, {"member": "H", "note": "Its own record lists a doubt. The program warned of one of its states in HSE06-D3(BJ).", "r²SCAN+rVV10": -1.31, "HSE06-D3(BJ)": -1.39, "rev-vdW-DF2": -1.17, "RPBE": -1.28}], "agreement": {"margin": 0.03, "all methods but RPBE": {"on_each_member's_sign": {"agree": 2, "disagree": 0}, "on_each_pair's_order": {"agree": 1, "disagree": 0}}, "all methods": {"on_each_member's_sign": {"agree": 1, "disagree": 1}, "on_each_pair's_order": {"agree": 1, "disagree": 0}}, "HSE06-D3(BJ) against r²SCAN+rVV10": {"on_each_member's_sign": {"agree": 2, "disagree": 0}, "on_each_pair's_order": {"agree": 1, "disagree": 0}, "mean_difference": -0.08, "mean_absolute_difference_as_percent_of_the_mean_size": 11.1, "mean_absolute_difference_in_changes_between_members_as_percent_of_their_mean_size": 0.0}, "rev-vdW-DF2 against r²SCAN+rVV10": {"on_each_member's_sign": {"agree": 2, "disagree": 0}, "on_each_pair's_order": {"agree": 1, "disagree": 0}, "mean_difference": 0.08, "mean_absolute_difference_as_percent_of_the_mean_size": 11.1, "mean_absolute_difference_in_changes_between_members_as_percent_of_their_mean_size": 8.3}, "RPBE against r²SCAN+rVV10": {"on_each_member's_sign": {"agree": 1, "disagree": 1}, "on_each_pair's_order": {"agree": 1, "disagree": 0}, "mean_difference": -0.145, "mean_absolute_difference_as_percent_of_the_mean_size": 24.3, "mean_absolute_difference_in_changes_between_members_as_percent_of_their_mean_size": 24.3}}}]}